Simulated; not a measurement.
{"film": "amorphous In–Ga–Zn oxide (In:Ga:Zn = 3:1:2)", "defect": "one N in place of an O", "series": "N atoms in place of O in amorphous In–Ga–Zn oxide (In:Ga:Zn = 3:1:2), from site to site", "method": "Plane-wave PAW DFT in our DFT code, at the one k-point (¼, ¼, ¼) and at the film's own fixed lattice. r²SCAN found the structures, with the middle of a smooth cutoff at 330 eV in the searches and then at 540 eV. HSE06, DD-PBE0 and HISS are single points at those structures, at 510 eV. DD-PBE0 has 1/ε∞ = 0.26 of exact exchange, by the film's calculated ε∞, and HISS is a double range-separated hybrid. An even number of electrons was relaxed without spin, and then tested for a lower magnetic state in r²SCAN, but not in the hybrids. \"HSE06, relaxed\" is no single point, but has each structure converged again in HSE06. At each charge DFT relaxed starting structures about the site. Where a first round of those gave a form of the wanted sort, with an even number of electrons, a learned potential proposed more. The lowest form of that sort was taken, which needn't be the lowest in the cell. Where hops were searched, it then settled, step by step, into any lower minimum that it reaches with its charge kept, either over less than 0.2 eV or, if that minimum is no hop away, by a way no higher than its lowest hop. The film wasn't annealed about it. At −1 it's the ion N³⁻ at the chosen O's site, or within 2.5 Å of it. At 0 that N has one hole, and at +1 it's bonded to a neighbouring O, wherever the two then lie. A lone N with two holes, or one that is bonded to several O, wasn't searched. A single hole counts as trapped if two atoms have at least 0.45 of its spin in r²SCAN, by Hirshfeld's moments. r²SCAN tends to spread a hole, and to distort the film too little about it. It may find none where a hybrid would, and the hybrids' single points may bind one too weakly. That, or a missed form, would make the correlation energy U too low. A formation energy has the Fermi level at the same method's conduction edge, counts N from ½N₂ and O from ½O₂ at rest, and has Kumagai and Oba's correction for a charge's images. A level (q/q′) is the Fermi level at which those charges' lowest forms tie. Unless they say otherwise, levels are counted from the same method's conduction edge in the perfect cell, with its atoms at rest, so a positive one is in the band. The valence edge is that cell's highest filled level, and a level under it means that the holes would rather be in the band. Two charges' forms may lie at different places, and what is calculated from both then includes the energy of that move. The edges are from a 2×2×2 mesh through Γ. Electrons that spread over more than a quarter of the atoms are the band's, and give no value. Atoms' charges and spins, lengths and harmonic wavenumbers are r²SCAN's, the last with all but the defect's own atoms held. A free energy adds the ideal gases, those atoms' modes and an O₂'s spin states, less the chosen O's three modes for each O of the film that those atoms include or replace, and no other change in the film's vibrations or edges. To see whether the glass itself had relaxed, each of r²SCAN's forms was undone and relaxed, which can miss a gain. A form one hop away wasn't, and may include one. It's the end of a hop that was recorded, and others may end lower. In, Ga and Zn count as bonded to O, F or N within 2.65, 2.35 and 2.5 Å, and to Cl within 0.35 more. Two anions are bonded within 2.1 Å, or 2.3 with Cl. A metal's count of O leaves out an added O₂. Its bond to O is broken or made if it passes that length by 0.15 Å on both sides. Coordinates are in Å from the middle of the defect's anions, or from the O that has most of a lone hole, as are a form's distances to the chosen site and to other forms. The film's change leaves out any atom that is added or taken out, with its bonds.", "film's_making": "The film is modelled by 7 cubic, periodic and stoichiometric cells of 168 atoms, with no surface and no hydrogen of their own. A learned potential cooled each from a melt, at 10 K/ps from 1,900 to 700 K, at no pressure. 1 more of this film's cells was dropped for beginning to crystallise. r²SCAN relaxed the cells to zero pressure, though a cube keeps a shear stress of about 1 GPa, and aged them: it put a vacancy (neutral, and +2) or a proton at each O, or a hydride beside each metal atom, relaxed, undid that and relaxed again, and kept any form that was over 0.04 eV lower with no O–O or metal–metal bond. A wider search can still find lower ones. A sputtered or ALD film isn't made so, and its structure may differ.", "known_errors": "At 30 sites of ten such defects in three compositions, r²SCAN's search was repeated with up to twice the starts and other random shakes. Of their 55 forms, 51 kept their energy within 0.05 eV. The other four differed by 0.3 to 0.5 eV (20 to 35% of r²SCAN's mean gap), two each way, so a search can miss a lower form. In cells four times as large, relaxed again in r²SCAN at the lower cutoff and with no new search, 55 formation energies moved by 0.13 eV, and 39 levels by 0.12 (root mean squares; both about 9% of that gap). Those of charged added O, of two holes and of two trapped electrons moved by up to 0.5. At the same structures, 16 r²SCAN levels differed in VASP by 0.04 eV, and 47 formation energies by 0.08 (root mean squares; 3 and 6% of that gap). From each method's conduction edge, 27 two-electron levels of added O, and of N, F or Cl in an O's place, lay on average 0.60 eV higher in r²SCAN than in the RPA with G₀W₀'s edge, and 0.42 higher in HSE06 (20 and 14% of G₀W₀'s gap). DD-PBE0's and HISS's differed from the RPA's by 2 and 4% of it (root mean squares).", "lab_check": "No energy or level of this defect in an amorphous film was compared with a measurement, so those and their trends with composition are unchecked. In crystals, the enthalpies of making Zn₃N₂, GaN and InN from their metals' oxides and N₂, with O₂ given off, were compared with measured ones, at 298 K and with r²SCAN's harmonic modes. HSE06's were 8% too low (0.39 eV for each N; a root mean square), which misses our bar of 0.2 eV, DD-PBE0's 8%, r²SCAN's 6% and HISS's 3%. HSE06's changes between metals were off by 22% of the measured changes, within our bar of 50%. In crystalline ZnO, the (0/−1) level's depth under the conduction edge was compared with a measured optical threshold. HSE06's was 45% too shallow (0.95 eV), which misses our bar of 0.3 eV, r²SCAN's 72%, DD-PBE0's 30% and HISS's 27%, though a threshold can overstate a level's depth. There HSE06 puts most of the neutral form's hole on N, as is observed. The level's change between oxides is unchecked. HSE06's gap of amorphous InGaZnO₄ is 21% under measured ones, and DD-PBE0's and HISS's are 8 to 9% over.", "cell": {"atoms": "In36 Ga12 Zn24 O96", "side_Å": 12.89, "film's_density_g/cm³": 6.19}, "site": "cell 7, site 147 (In3Ga), an O that was chosen at random, apart from its cell's others", "that_O_in_the_perfect_film": {"its_metals_(and_how_many_O_each_has)": "Ga at 1.95 Å (4 O), In at 2.08 Å (5 O), In at 2.19 Å (5 O), In at 2.27 Å (6 O)", "Bader_charge_e": -1.28, "electron's_potential_energy_over_the_mean_at_O_eV": -0.75, "atoms_within_3.5_Å_of_it_xyz": "O 0.00 0.00 0.00; Ga -0.81 -1.37 -1.13; In 0.89 1.67 -0.86; In 1.53 -0.52 1.48; In -1.56 -0.17 1.63; O -2.08 -1.66 0.17; O 1.69 -0.07 -2.09; O -0.02 -1.65 2.28; O -0.77 1.79 2.08; O 0.33 -2.76 -1.34; O -1.21 -0.88 -2.89; O 2.80 -1.68 0.31; Zn 2.11 -2.01 -1.54; O -0.54 3.01 -1.51; O 2.13 1.28 2.34; O -3.02 0.98 -1.27"}, "cell's_gap_eV": {"r²SCAN": 1.17, "HSE06": 2.23, "DD-PBE0": 3.02, "HISS": 3.18, "HSE06, relaxed": 2.19}, "calculated_static_permittivity_in_the_correction": 13.9, "charges": [{"charge": "+1", "starting_structures": "33", "it_is": "N bonded to an O", "bonds": ["O–N at 1.518 Å"], "its_anions": [{"atom": "O", "its_metals_(and_how_many_O_each_has)": "Zn at 2.12 Å (4 O), Zn at 2.19 Å (4 O), In at 2.23 Å (5 O)", "Bader_charge_e": -0.88}, {"atom": "N", "its_metals_(and_how_many_O_each_has)": "Ga at 2.00 Å (3 O), In at 2.12 Å (4 O), In at 2.28 Å (4 O)", "Bader_charge_e": -0.91}], "from_the_chosen_site_Å": 1.75, "film's_change": {"furthest_move": "In by 0.72 Å", "move_over_0.5_Å": "1 In and 1 O", "bonds_broken": "1 In–O and 1 Zn–O", "bonds_made": "2 In–O and 1 Zn–O"}, "atoms_within_3.5_Å_xyz": "O 0.43 -0.14 -0.61; N -0.43 0.14 0.61; Ga -1.83 -1.19 0.10; Zn 1.04 -2.11 -0.10; Zn -0.86 0.38 -2.30; In -0.62 2.21 0.99; In 0.49 -0.36 2.64; In 2.10 1.04 -1.49; O -0.80 -2.67 -0.08; O -2.34 -0.69 -1.63; O 1.78 -1.67 1.65; O 1.00 2.72 -0.76", "its_own_atoms'_wavenumbers_cm⁻¹": [780, 630, 472, 420, 317, 295], "formation_energy_eV": {"r²SCAN": 4.65, "HSE06": 4.67, "DD-PBE0": 5.03, "HISS": 5.22, "HSE06, relaxed": 4.75}, "of_which_the_images'_correction_in_r²SCAN_eV": 0.09, "to_add_for_a_free_energy_eV": {"against": "1 bar of N₂ and 0.2 bar of O₂"}}, {"charge": "0", "starting_structures": "7, of which 1 shared their charge with a band, or had no bond to hold it", "its_anions": [{"atom": "N", "its_metals_(and_how_many_O_each_has)": "Ga at 1.94 Å (3 O), In at 2.05 Å (4 O), In at 2.16 Å (4 O), In at 2.63 Å (5 O)", "Bader_charge_e": -1.22, "spin": 0.6}], "atoms_with_at_least_0.1_of_the_hole's_spin": [{"atom": "N", "its_metals_(and_how_many_O_each_has)": "Ga at 1.94 Å (3 O), In at 2.05 Å (4 O), In at 2.16 Å (4 O), In at 2.63 Å (5 O)", "Bader_charge_e": -1.22, "spin": 0.6, "is_the_defect's_own_atom": true}, {"atom": "O", "its_metals_(and_how_many_O_each_has)": "Zn at 1.97 Å (4 O), Zn at 1.97 Å (4 O), In at 2.06 Å (5 O)", "Bader_charge_e": -1.18, "spin": 0.21, "from_the_first_Å": 2.43, "is_the_defect's_own_atom": false}], "from_the_chosen_site_Å": 0.37, "film's_change": {"furthest_move": "In by 0.68 Å", "move_over_0.5_Å": "1 In", "bonds_broken": "1 In–O", "bonds_made": "2 In–O and 1 Zn–O"}, "atoms_within_3.5_Å_xyz": "N 0.00 0.00 0.00; Ga -1.01 -1.35 -0.96; In 0.25 2.03 -0.11; In 1.31 -0.52 1.64; O 1.40 -0.32 -1.96; In -1.84 -0.19 1.87; O -2.30 -1.60 0.37; O -0.96 1.85 1.96; O -0.30 -1.57 2.50; O 0.03 -2.82 -1.17; Zn 1.84 -2.11 -1.27; O 2.58 -1.77 0.56; O -1.51 -0.86 -2.70; Zn 0.09 0.16 -3.34; O 1.83 1.33 2.53", "formation_energy_eV": {"r²SCAN": 4.54, "HSE06": 4.56, "DD-PBE0": 4.57, "HISS": 4.64, "HSE06, relaxed": 4.59}}, {"charge": "−1", "starting_structures": "25", "it_is": "a nitride ion", "its_anions": [{"atom": "N", "its_metals_(and_how_many_O_each_has)": "Ga at 1.91 Å (3 O), In at 2.04 Å (4 O), In at 2.14 Å (4 O), In at 2.18 Å (5 O)", "Bader_charge_e": -1.52}], "from_the_chosen_site_Å": 0.06, "film's_change": {"furthest_move": "O by 0.20 Å"}, "atoms_within_3.5_Å_xyz": "N 0.00 0.00 0.00; Ga -0.71 -1.39 -1.11; In 0.83 1.66 -0.86; In 1.54 -0.53 1.40; In -1.51 -0.15 1.56; O -2.01 -1.83 0.19; O 1.75 -0.20 -2.18; O 0.03 -1.69 2.29; O -0.81 1.79 2.24; O 0.33 -2.85 -1.43; O -1.21 -0.96 -2.91; O 2.84 -1.76 0.28; Zn 2.12 -2.08 -1.57; O -3.03 0.95 -1.32; O 2.16 1.29 2.35; O -0.56 3.06 -1.54", "its_own_atoms'_wavenumbers_cm⁻¹": [720, 600, 459], "highest_filled_Kohn–Sham_level,_where_it's_over_the_valence_edge_and_lies_at_the_defect,_from_the_conduction_edge_eV": {"HSE06": -1.85, "DD-PBE0": -2.62, "HISS": -2.68, "HSE06, relaxed": -1.9}, "formation_energy_eV": {"r²SCAN": 3.82, "HSE06": 3.56, "DD-PBE0": 3.23, "HISS": 3.31, "HSE06, relaxed": 3.51}, "of_which_the_images'_correction_in_r²SCAN_eV": 0.11, "to_add_for_a_free_energy_eV": {"against": "1 bar of N₂ and 0.2 bar of O₂", "100 °C": -0.05}}], "between_the_charges'_forms_in_r²SCAN_Å": {"+1 and 0": 1.4, "+1 and −1": 1.8, "0 and −1": 0.4}, "levels_from_the_conduction_edge_eV": {"(+1/−1)": {"r²SCAN": -0.41, "HSE06": -0.56, "DD-PBE0": -0.9, "HISS": -0.95, "HSE06, relaxed": -0.62}, "(+1/0)": {"r²SCAN": -0.11, "HSE06": -0.11, "DD-PBE0": -0.46, "HISS": -0.58, "HSE06, relaxed": -0.17}, "(0/−1)": {"r²SCAN": -0.72, "HSE06": -1.0, "DD-PBE0": -1.34, "HISS": -1.33, "HSE06, relaxed": -1.08}}, "those_levels_over_the_valence_edge_eV": {"(+1/−1)": {"r²SCAN": 0.76, "HSE06": 1.67, "DD-PBE0": 2.12, "HISS": 2.22, "HSE06, relaxed": 1.57}, "(+1/0)": {"r²SCAN": 1.06, "HSE06": 2.12, "DD-PBE0": 2.56, "HISS": 2.6, "HSE06, relaxed": 2.02}, "(0/−1)": {"r²SCAN": 0.45, "HSE06": 1.23, "DD-PBE0": 1.68, "HISS": 1.85, "HSE06, relaxed": 1.11}}, "correlation_energy_U,_the_second_electron's_level_less_the_first's_eV": {"r²SCAN": -0.61, "HSE06": -0.89, "DD-PBE0": -0.88, "HISS": -0.75, "HSE06, relaxed": -0.91}, "stablest_of_these_charges_at_the_conduction_edge,_before_any_hop": {"r²SCAN": "−1", "HSE06": "−1", "DD-PBE0": "−1", "HISS": "−1", "HSE06, relaxed": "−1"}, "those_methods_agree_on_it": true, "formation_energy_of_this_site's_bare_vacancy,_before_any_settling_elsewhere,_by_charge_eV": {"+2": {"r²SCAN": 3.78, "HSE06": 3.98, "DD-PBE0": 4.7, "HISS": 5.13, "HSE06, relaxed": 4.1}, "0": {"r²SCAN": 2.97, "HSE06": 2.68, "DD-PBE0": 2.7, "HISS": 2.98, "HSE06, relaxed": 2.71}}, "energy_of_filling_it_from_½N₂,_with_electrons_at_the_conduction_edge_eV": {"from charge 0 to −1": {"r²SCAN": 0.85, "HSE06": 0.88, "DD-PBE0": 0.53, "HISS": 0.33, "HSE06, relaxed": 0.81}, "from charge +2 to −1": {"r²SCAN": 0.04, "HSE06": -0.42, "DD-PBE0": -1.47, "HISS": -1.82, "HSE06, relaxed": -0.59}}, "note_on_the_runs": "A run of rough relaxations has up to four, with the time of all and the steps of the longest.", "run_times": ["rough r²SCAN relaxations of a search, in our DFT code, 26 runs (168 atoms): 147 to 1,290 s each on 4 vCPUs (AMD EPYC, Intel Xeon).", "relaxations with a learned potential, and not DFT, 2 runs (168 atoms): 7 to 9 s each on one shared H100.", "r²SCAN relaxation and single point, in our DFT code, 3 runs (168 atoms): 232 to 868 s each on 8 vCPUs (Intel Xeon).", "single points in HSE06, DD-PBE0, HISS, with the search for lower states, in our DFT code, 3 runs (168 atoms): 41 to 83 s each on one H100.", "HSE06 relaxation and single point, in our DFT code, 3 runs (168 atoms): 23 to 54 s each on one H100.", "r²SCAN force constants by finite differences, in our DFT code, 3 runs (168 atoms): 235 to 946 s each on 8 vCPUs (AMD EPYC, Intel Xeon).", "the molecule N₂ in each method, with its modes, in our DFT code (2 atoms): 130 s on 8 vCPUs (AMD EPYC).", "the molecule O₂ in each method, in our DFT code (2 atoms): 46 s on one H200.", "rough r²SCAN relaxations of a search, in our DFT code (168 atoms): 68 s on 8 vCPUs (AMD EPYC).", "r²SCAN relaxation and single point, in our DFT code (168 atoms): 12 s on one H200.", "single points in HSE06, DD-PBE0, HISS, with the search for lower states, in our DFT code (168 atoms): 41 s on one H200.", "HSE06 relaxation and single point, in our DFT code (168 atoms): 31 s on one H200.", "single points in r²SCAN, HSE06, DD-PBE0, HISS, with the search for lower states, in our DFT code (168 atoms): 132 s on one H200.", "single points in HSE06, with the search for lower states, in our DFT code (168 atoms): 43 s on one H200."]}